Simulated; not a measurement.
{"formula": "SrGa2SiO6", "space_group": "C2/c", "property": "elastic stiffness", "method": {"name": "r²SCAN, from the stresses under small strains with the atoms relaxed, at 0 K", "program": "dft", "known_error": "In our tests of r²SCAN on semiconductors and insulators without moments, the bulk modulus was typically 6% from the measured one (167 crystals), and the shear modulus 4%, mostly too high (57)."}, "notes": ["The remaining notes are on the crystal's structure and ground state.", "The gap in r²SCAN is typically 20 to 30% too narrow, by our tests."], "caution": "Some of these results are doubtful; see the notes after them.", "structure": {"cell": {"a": 10.844, "b": 9.171, "c": 6.293, "beta": 119.79}, "sites": [["Sr", "4e", 0, 0.1854, 0.25], ["Ga", "8f", 0.2015, 0.4411, 0.1553], ["Si", "4e", 0, 0.8126, 0.25], ["O", "8f", 0.0969, 0.2784, 0.9961], ["O", "8f", 0.1022, 0.0854, 0.691], ["O", "8f", 0.1717, 0.4245, 0.4202]], "relaxed_in": "r²SCAN", "starting_structure": "a calculated one from the Alexandria database"}, "values": {"bulk_modulus_GPa": null, "shear_modulus_GPa": null, "young_modulus_GPa": null, "poisson_ratio": null, "elastically_stable": null, "elastic_constants_GPa": null, "density_g_per_cm3": 4.29}, "ground_state": {"method": "r²SCAN", "program": "dft", "energy_above_hull_meV_per_atom": 60, "magnetic_order": "none"}, "notes_on_the_results": {"notes": ["A strain of about 1% moves atoms by up to 0.24 Å, too far for the stresses to be taken as linear in it, so there are no reliable elastic constants. The crystal is very soft along that motion, or unstable. Atoms of the site Sr move furthest, one of them roughly along [101], under the strain ε₅ = −1.5%, ε₆ = +1.5% (x along a and y in the plane of a and b).", "A linear fit to the stresses all the same gives, in GPa, C₁₁ = 99.8, C₁₂ = 41.7, C₁₃ = 44.4, C₂₂ = 99.6, C₂₃ = 65.8, C₃₃ = 202, C₄₄ = 21.4, C₅₅ = 54.6, C₆₆ = −12.3, C₁₅ = 2.3, C₂₅ = 7.4, C₃₅ = −23.8, C₄₆ = −30.9 (atoms relaxed under strains of about 1%, x along a and y in the plane of a and b). By those the crystal would be mechanically unstable, but such a fit can't show that it is. These numbers may be far off, and don't count as results."]}, "run_times": {"this_property": ["r²SCAN relaxation in a fixed cell for the elastic constants, 8 runs (20 atoms, 75 k-points): from 14 s (5 steps) to 35 s (8 steps) on 16 vCPUs (AMD EPYC), summing to 3.3 min."]}}